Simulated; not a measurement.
{"formula": "CaCoPN", "space_group": "P4/nmm", "property": "relaxed structure and formation energy", "method": {"name": "r²SCAN", "program": "dft", "known_error": "On compounds other than oxides and halides in our tests, it missed measured formation enthalpies by 0.06 eV per atom and volumes by 1.6% on average. Its competing phases and elements may have used one too. Put on one zero, their energies agreed within 0.13 meV per atom in nine of ten, but about one magnetic run in fifty ended in another state."}, "notes": ["A learned potential took the relaxation's first steps, and DFT finished it. No distortion of lower symmetry was looked for, except any that an order of spins or orbitals brings, so the crystal may be unstable against one.", "The hull is built from a list of measured and predicted phases of these elements, in the same method. Most of those were relaxed by a learned potential and then loosely by DFT, which in a few left the potential's cell as it was.", "In our tests the cohesive energies of 22 transition metals missed by 0.4 eV per atom on average, and a compound carries its elements' errors in proportion.", "The states at the Fermi level are averaged over about 0.1 eV.", "Our list of phases has no other structure of this formula, so none was compared."], "values": {"formation_energy_eV_per_atom": -1.116, "energy_above_hull_meV_per_atom": 0, "cohesive_energy_eV_per_atom": 4.86, "band_gap_eV": 0.0, "states_at_fermi_level_per_eV_per_atom": 0.24, "unenhanced_sommerfeld_coefficient_mJ_per_K2_per_mol_of_atoms": 0.56, "density_g_per_cm3": 4.55, "volume_Å3_per_atom": 13.15, "magnetic_order": "none", "dimensions_of_bonding": 3, "is_polar": false, "nearest_neighbours_Å": {"P–N": 1.64, "Co–P": 2.18, "Ca–N": 2.38}, "neighbours": {"Ca": "5 N (1 at 2.38 and 4 at 2.55 Å) and 4 P at 3.01 Å", "Co": "4 P at 2.18 Å and 4 Co at 2.55 Å [CoP₄ tetrahedron]", "P": "1 N at 1.64 Å, 4 Co at 2.18 Å and 4 Ca at 3.01 Å", "N": "1 P at 1.64 Å and 5 Ca (1 at 2.38 and 4 at 2.55 Å)"}, "shortest_distances_of_other_pairs_Å": {"Ca–Co": 3.35, "Ca–Ca": 3.52}, "lowest_mixture_of_other_formulas": [{"formula": "Ca2PN3", "space_group": "Cmce", "share_of_atoms": 0.5, "formation_energy_eV_per_atom": -1.33, "structure_is_from": "the Materials Project"}, {"formula": "CaCo2P2", "space_group": "I4/mmm", "share_of_atoms": 0.417, "formation_energy_eV_per_atom": -0.858, "structure_is_from": "the Materials Project"}, {"formula": "Co", "share_of_atoms": 0.083}], "energy_above_that_mixture_meV_per_atom": -93}, "structure": {"origin_choice": 2, "cell": {"a": 3.612, "c": 8.065}, "sites": [["Ca", "2c", 0.25, 0.25, 0.3494], ["Co", "2a", 0.75, 0.25, 0], ["P", "2c", 0.25, 0.25, 0.8479], ["N", "2c", 0.25, 0.25, 0.6448]], "relaxed_in": "r²SCAN", "before_relaxation": {"source": "a guess, made by putting other elements into another crystal's structure, and relaxing or resizing it with learned potentials", "space_group": "P4/nmm", "origin_choice": 2, "cell": {"a": 3.615, "c": 8.064}, "sites": [["Ca", "2c", 0.25, 0.25, 0.3496], ["Co", "2a", 0.75, 0.25, 0], ["P", "2c", 0.25, 0.25, 0.8483], ["N", "2c", 0.25, 0.25, 0.646]]}}, "notes_on_the_results": {"notes": ["Through its 5 N, Ca shares edges with 8 Ca, and corners with 4 Ca (Ca–N–Ca 178°). That count leaves out Co and P.", "The formation energy is relative to fcc Ca, ferromagnetic fcc Co (lower in r²SCAN than its usual form), black P (measured enthalpies usually start from red P or else from white P, which lies higher) and N₂ molecules.", "The relaxed crystal is itself among the listed phases, one built by analogy with a form of CaNiPN.", "No lower state came from starting with parallel or opposed spins.", "Its electrons could fill whole bands, but these overlap the next by at least 1.30 eV."]}, "run_times": {"relaxation_and_ground_state": ["The learned potential PET-OMat, first guess at the structure, which DFT may not use (8 atoms): 9 s on 4 vCPUs (AMD EPYC).", "r²SCAN single point, 8 runs (8 atoms): from 8 s (100 k-points, spin-polarised) to 19 s (432 k-points, spin-polarised, light settings) on 4 vCPUs (AMD EPYC), summing to 94 s.", "r²SCAN single point, 4 runs (16 atoms, spin-polarised, light settings): from 9 s to 20 s (both of those: 256 k-points) on 16 vCPUs (AMD EPYC), summing to 50 s.", "r²SCAN relaxation (8 atoms, 384 k-points, 6 steps): 16 s on 4 vCPUs (AMD EPYC).", "r²SCAN single point with band energies (8 atoms, 432 k-points, bands at 205 k-points): 19 s on 4 vCPUs (AMD EPYC).", "Together these used 23 vCPU-minutes."]}}